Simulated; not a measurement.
{"formula": "LaRhAu2", "space_group": "I4/mmm", "property": "Mössbauer parameters", "of": {"nucleus": "197Au"}, "method": {"name": "r²SCAN", "program": "dft", "known_error": "Those of linear gold(I) were 11 to 38% too small, and those of square-planar gold(III) up to 1.9 mm/s off, most of all where the measured one is near zero."}, "notes": ["Spin–orbit coupling is left out, which can move the gradients at and beside Au. In our tests it moved some heavy elements' by next to nothing, and Bi's in Bi₂Se₃ by over half."], "values": {"sites": {"Au": {"isomer_shift_mm_per_s": null, "quadrupole_splitting_mm_per_s": 1.44, "Vzz_1e21_V_per_m2": 13.6, "asymmetry": 0, "Vzz_axis": "along c"}}}, "structure": {"cell": {"a": 4.035, "c": 9.734}, "sites": [["La", "2a", 0, 0, 0], ["Rh", "2b", 0, 0, 0.5], ["Au", "4d", 0, 0.5, 0.25]], "relaxed_in": "r²SCAN", "starting_structure": "a calculated one from the Alexandria database"}, "ground_state": {"method": "r²SCAN", "program": "dft", "energy_above_hull_meV_per_atom": 87, "magnetic_order": "none"}, "notes_on_the_results": {"notes": ["The parameters are for atoms at rest. Velocities are for the γ ray of 77.3 keV. The splitting has the sign of eQVzz, for the ground level's tabulated quadrupole moment Q of +547 mb (Stone, IAEA, INDC(NDS)-0833, 2021).", "At Au the isomer shift comes out as +2.31 mm/s.", "By Löwdin's projections in the DFT code, Au's d orbitals hold 9.65 electrons, and dxy + dx²−y² − (dxz + dyz)/2 − dz² is +0.01, with z along the axis of Vzz. These counts move charge from anions to cations, so they compare only between sites with like neighbours, and to about 0.03 electron. A positive imbalance makes Vzz more positive, but uneven p orbitals, which aren't counted, often outweigh it.", "The isomer shift is against a source in Pt, from the density at the nucleus by a straight line that is fitted to the measured shifts of 12 sites. It misses those by nearly a fifth of their range, so the shift isn't given as a value."]}, "run_times": {"this_property": ["r²SCAN single point with electric field gradients (4 atoms, 12,800 k-points): 86 s on 4 vCPUs (Intel Xeon).", "r²SCAN single point with electric field gradients on a coarser k-mesh as a check (4 atoms, 4,800 k-points): 25 s on 4 vCPUs (Intel Xeon).", "r²SCAN single point (4 atoms, 3,087 k-points): 38 s on 4 vCPUs (Intel Xeon).", "Together these used 9.9 vCPU-minutes."]}}